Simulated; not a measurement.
{"formula": "Ti4TaIr", "space_group": "C2/m", "property": "Bader charges", "method": {"name": "r²SCAN, with Bader's analysis of the density", "program": "our DFT code", "known_error": "In our tests on over 100 crystals, our DFT code's and VASP's mean charges of an element differed by 0.01 e in the median, and by about 0.3 e at most, in perchlorates, where our DFT code's match a calculation with all the electrons."}, "notes": ["Sites are numbered by element in the order of the structure's list, and are given only where an element's atoms differ by 0.05 e or more.", "A Bader charge is not an oxidation state: in a salt it's usually smaller, and in an alloy it also counts how the atoms share the space.", "Our own script averages the atoms' charges, and gives any maximum of the density on a bond between two like atoms of a non-metal or metalloid to those atoms.", "Electrons between the atoms, as in an electride, count as an atom's unless the density has a maximum there.", "The values leave out spin–orbit coupling."], "caution": "The crystal's structure or ground state is in some doubt; see the notes after the results.", "structure": {"cell": {"a": 9.606, "b": 4.455, "c": 5.565, "beta": 124.82}, "sites": [["Ti", "4i", 0.3185, 0, 0.6685], ["Ti", "4i", 0.3415, 0, 0.1831], ["Ta", "2a", 0, 0, 0], ["Ir", "2c", 0, 0, 0.5]], "relaxed_in": "r²SCAN", "starting_structure": "a calculated one from the Alexandria database"}, "values": {"mean_charges_e": {"Ti": 0.92, "Ta": -0.88, "Ir": -2.81}, "charges_of_unlike_sites_e": {"Ti1": 0.83, "Ti2": 1.02}, "mean_basin_volumes_Å3": {"Ti": 11.9, "Ta": 22.9, "Ir": 27.4}}, "ground_state": {"method": "r²SCAN", "program": "our DFT code", "energy_above_hull_meV_per_atom": 20, "magnetic_order": "antiferromagnetic"}, "notes_on_the_results": {"notes": ["The remaining notes are on the crystal's structure and ground state.", "DFT often gives a metal weak moments that the real one lacks, so this one's may not be real."]}, "run_times": {"this_property": ["Our DFT code, r²SCAN single point with Bader charges (12 atoms, 486 k-points, spin-polarised): 96 s on 16 vCPUs (AMD EPYC)."]}}